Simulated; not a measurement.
{"formula": "CaAgF4", "space_group": "I4/mcm", "property": "lattice thermal conductivity", "of": {"temperature_K": 600}, "method": {"name": "the phonons' Boltzmann equation with three-phonon, four-phonon and isotope scattering but none by spins, and wave-like tunnelling between branches, on forces from r²SCAN", "program": "The DFT code, phono3py 4.13 and FourPhonon 1.3, with our own scripts for the force constants", "known_error": "In our tests near 300 K, some in PBEsol, crystals that were too anharmonic for this method or had imaginary modes came out at 0.3 to 4 times the measured value."}, "notes": ["Those differ slightly, which adds to the error of any difference between the runs, and can by itself fail a check.", "The crystal is taken as perfectly ordered, and any mixing of its elements on one kind of site, as in a solid solution, would usually lower the conductivity, and greatly if their masses differ widely.", "The forces are those of the antiferromagnetic state that was calculated, at 0 K. Heat that the spins carry is left out, and so is their scattering of phonons. That scattering would lower the lattice's part, above all where the spins are disordered. In our test at 300 K, MnF₂, MnO and MnTe, and NiO and Fe₂O₃ with a U, came out at 0.7 to 1.4 times their measured conductivities, but Cr₂O₃ at 3.4 times.", "Wavevectors q are in the reciprocal axes of the conventional cell.", "The remaining notes are on the crystal's structure and ground state.", "r²SCAN can choose the wrong magnetic order, or give one to a crystal that really has none."], "caution": "Some of these results are doubtful; see the notes after them.", "structure": {"cell": {"a": 5.49, "c": 10.884}, "sites": [["Ag", "4d", 0, 0.5, 0], ["Ca", "4a", 0, 0, 0.25], ["F", "16l", 0.1954, 0.6954, 0.1334]], "relaxed_in": "r²SCAN", "starting_structure": "a calculated one, made by putting other elements into a structure from the Materials Project or the Crystallography Open Database and relaxing it with the learned potential PET-OMat"}, "values": {"conductivity_W_per_m_K": null}, "ground_state": {"method": "r²SCAN", "program": "dft", "energy_above_hull_meV_per_atom": 0, "magnetic_order": "antiferromagnetic"}, "notes_on_the_results": {"notes": ["The conductivity isn't settled, since in displacements as large as thermal motion's at 600 K the cubic forces are 31.1% of the harmonic ones, and we trust force constants of the lattice at rest only up to 30%. Its phonons' widths are on average 7.2% of their frequencies. The fitted force constants give no imaginary phonon.", "The solution itself came to 2.10 W/(m K), as a mean over directions. That and the figures below may be far off, and count as no values. In our tests, crystals that were too anharmonic mostly came out at 0.4 to 0.9 times their measured conductivities, but CuI at 4 times. The force constants were fitted to the forces in 40 randomly displaced supercells, with Born charges found by perturbation theory with PBEsol+U, on the crystal as relaxed in that, with a U of 5 eV on Ag.", "By direction, the solution came to 1.95 W/(m K) in the plane of a and b, and 2.39 along c.", "The heat capacity is 2.93 MJ/(m³ K). In displacements as large as classical thermal motion's, the cubic forces are 31% of the harmonic ones. The strongest bonds set that figure, which says little of a loosely held atom. Over all the modes, most of which carry little heat, the phonons' widths are on average 7.2% of their frequencies. Four-phonon collisions make 19% of the scattering of those that carry the heat.", "Half of the heat is carried by phonons below 52 cm⁻¹, and nine tenths below 232, in a spectrum that reaches 487. Half is carried by free paths of over 13 nm, in modes that hold 0.71% of the heat capacity. Half is carried by phonons that are faster than 2.6 km/s, and half by those that live longer than 3.9 ps. These medians follow whichever modes still carry the heat, so more scattering can raise them.", "By frequency, in steps of 50 cm⁻¹ from zero, the shares of the heat are 49, 25, 7, 6, 6, 3 and 2%, with 3% above 350. By branch, counted from the lowest at each wavevector, the first 6 carry 23, 29, 20, 1, 2 and 1%, and the other 30 together 24%.", "These are the 8 modes with the largest shares of the heat on this mesh of 810 wavevectors, each with its number of equivalent wavevectors, its frequency, speed and lifetime, and their joint share: branch 2 at q = (1/9, 0, 1/5), ×8, 26 cm⁻¹, 2.8 km/s, 31 ps, 5.9%; branch 3 at q = (1/9, 0, 0), ×4, 34 cm⁻¹, 4.8 km/s, 13 ps, 4.6%; branch 3 at q = (0, 0, 1/5), ×2, 35 cm⁻¹, 5.6 km/s, 17 ps, 3.5%; branch 3 at q = (1/9, 0, 1/5), ×8, 48 cm⁻¹, 5.0 km/s, 5.6 ps, 3.4%; branch 2 at q = (1/9, 0, 0), ×4, 19 cm⁻¹, 2.7 km/s, 23 ps, 2.6%; branch 1 at q = (1/9, 0, 0), ×4, 19 cm⁻¹, 2.7 km/s, 21 ps, 2.3%; branch 2 at q = (1/9, 1/9, 1/5), ×8, 32 cm⁻¹, 2.7 km/s, 13 ps, 2.2%; branch 1 at q = (1/9, 0, 1/5), ×8, 25 cm⁻¹, 2.7 km/s, 12 ps, 2.2%. The modes nearest Γ also stand for the longer waves that the mesh misses, so their shares, and those of the lowest frequencies, depend on the mesh. The four-phonon rates are sampled at random, so the lifetime and share of a mode that is scattered mostly that way can be far off.", "It would be 20% higher without four-phonon scattering, the same with one isotope of each element, and the same by relaxation times, which treat every collision as resisting the flow. Tunnelling between modes gives 25% of it, or 0.52 W/(m K), which is left out of the shares of the heat above. Our own correction for the longest sound waves, which phono3py's mesh samples poorly, gives 10% of the conductivity. In grains of 100 nm, whose walls scatter every phonon, it is 1.79 W/(m K), or 85% as much. That includes 0.52 W/(m K) of tunnelling, which was calculated again with the walls' scattering added to the modes' widths. Of the heat in those grains, tunnelling aside, half is carried below 62 cm⁻¹ and nine tenths below 250, and the lowest three branches carry 65%. With tunnelling, the conductivity within such a grain is 1.68 W/(m K) along a, 1.68 along b and 2.02 along c. Tunnelling isn't calculated again for the mean values without four-phonon scattering and with one isotope of each element, but is held at 0.52 W/(m K).", "By the fitted force constants, the lowest optical mode at Γ is 92 cm⁻¹, moving the atoms mostly along c, with 62% of its kinetic energy on Ag and 38% on F; and the lowest mode of the waves that double the cell, at the zone-boundary point q = (0, 0, 1), is 74 cm⁻¹, moving the atoms mostly perpendicular to c, with 72% of its kinetic energy on F and 28% on Ca. A mode can be low because its atoms are heavy, so these shares needn't show which atom is held most loosely.", "At 600 K its phonons are strongly damped. Heat then also shifts their frequencies, which is left out, and can change the value by a third or more.", "A separate calculation of its harmonic spectrum, by frozen waves, found no imaginary mode at its own wavevectors.", "The remaining notes are on the crystal's structure and ground state.", "Without a U, the gap in r²SCAN of a compound with moments on an open d shell can be several times too narrow."]}, "run_times": {"this_property": ["Drawing of randomly displaced supercells: 2 s on 4 vCPUs (Intel Xeon).", "r²SCAN single point, 18 runs (spin-polarised): from 31 s (72 atoms, 12 k-points) to 2.7 min (96 atoms, 2×2×2 k-mesh) on 16 vCPUs, summing to 26 min.", "r²SCAN single point, 6 runs (spin-polarised): from 4 s (96 atoms, 2×2×2 k-mesh) to 5 s (120 atoms, 2×2×2 k-mesh) on one H100 GPU, summing to 26 s.", "r²SCAN single point, 19 runs (spin-polarised): from 70 s (96 atoms, 6 k-points) to 12 min (120 atoms, 6 k-points) on 4 vCPUs, summing to 71 min.", "r²SCAN single point (72 atoms, 12 k-points, spin-polarised): 16 min on 4 vCPUs (AMD EPYC 9R45).", "PBEsol+U single point, 5 runs (24 atoms, spin-polarised): from 9 s (36 k-points) to 25 s (16 k-points, light settings) on 4 vCPUs (AMD EPYC), summing to 73 s.", "PBEsol+U search for the lowest filling of the orbitals, 2 runs (24 atoms, 8 k-points, spin-polarised, light settings): 9 to 10 s each on 4 vCPUs.", "PBEsol+U relaxation (24 atoms, 36 k-points, spin-polarised, 5 steps): 8 s on 16 vCPUs (AMD EPYC).", "PBEsol+U single point with band energies, 2 runs (24 atoms, 128 k-points, spin-polarised): 39 s (bands at 43 k-points) and 48 s (bands at 34 k-points) on 4 vCPUs.", "PBEsol+U DFPT permittivity and Born charges with their ground state (24 atoms, 75 k-points, 144-point k-mesh for the field's response in a reduced basis, spin-polarised): 71 s on one H100 GPU.", "phono3py and FourPhonon, phonon Boltzmann transport with three-phonon scattering and randomly sampled four-phonon processes, after a fit of force constants to given forces (12 atoms, 810 three-phonon q-points): 3.3 min on 16 vCPUs (AMD EPYC).", "Together these used 14 vCPU-hours and 97 s of an H100."]}}